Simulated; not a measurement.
{"formula": "Sr2MgSi2O7", "space_group": "P-42_1m", "property": "relaxed structure and ground state", "method": {"name": "vdW-DF-cx", "program": "VASP 6.6.1", "in_general": "The crystal is relaxed with density functional theory in VASP, a plane-wave PAW code, using vdW-DF-cx, a nonlocal van der Waals functional, with spin. DFT starts from a learned potential's guess (PET-MAD or PET-OMat) where that lies near the starting structure, and from the starting structure too where the guess goes far. A few collinear magnetic orders are tried wherever a moment survives, and the relaxation keeps the starting symmetry unless such an order lowers it. All this is at 0 K, for perfectly ordered crystals, without zero-point energy, spin–orbit coupling or a Hubbard U. VASP gives the energies, forces and stresses, and our own optimiser moves the atoms and the cell, with the stress corrected for the finite cutoff."}, "structure": {"cell": {"a": 8.024, "c": 5.158}, "sites": [["Sr", "4e", 0.165, 0.665, 0.4921], ["Mg", "2a", 0, 0, 0], ["Si", "4e", 0.3606, 0.8606, 0.0571], ["O", "2c", 0, 0.5, 0.8335], ["O", "4e", 0.3599, 0.8599, 0.7438], ["O", "8f", 0.0793, 0.189, 0.7975]], "relaxed_in": "vdW-DF-cx", "starting_structure": "a measured one from the Crystallography Open Database", "before_relaxation": {"space_group": "P-42_1m", "cell": {"a": 8.011, "c": 5.164}, "sites": [["Sr", "4e", 0.1659, 0.6659, 0.4926], ["Mg", "2a", 0, 0, 0], ["Si", "4e", 0.3647, 0.8647, 0.0542], ["O", "2c", 0, 0.5, 0.842], ["O", "4e", 0.3616, 0.8616, 0.7494], ["O", "8f", 0.0788, 0.1947, 0.8111]]}}, "values": {"volume_Å3_per_atom": 13.84, "density_g_per_cm3": 3.68, "formation_energy_eV_per_atom": -3.099, "band_gap_eV": 4.64, "least_direct_gap_eV": 4.91, "magnetic_order": "none"}, "measured": ["Measured at 293 K: a = 8.011 Å and c = 5.164 Å (Endo et al., Inorganic Chemistry, 2010; COD 4317123). The relaxed volume is 0.2% larger. In the measured cell, the relaxed fractional coordinates put every atom within 0.09 Å of its measured place."], "notes_on_the_results": {"notes": ["Relaxed Sr₂MgSi₂O₇: space group P-42_1m, 24 atoms in the primitive cell, 13.84 Å³ per atom, 3.68 g/cm³", "Neighbours: Sr has 8 O at 2.55 to 2.77 Å. Mg has 4 O at 1.95 Å [MgO₄ tetrahedron, angles 107 to 115°]. Si has 4 O (1 at 1.62, 2 at 1.64 and 1 at 1.68 Å) [SiO₄ tetrahedron, angles 102 to 117°]. O1 has 2 Si at 1.68 Å (141° apart) and 2 Sr at 2.57 Å. O2 has 1 Si at 1.62 Å and 3 Sr (1 at 2.56 and 2 at 2.74 Å). O3 has 1 Si at 1.64 Å, 1 Mg at 1.95 Å and 2 Sr at 2.55 and 2.77 Å. The shortest Mg–Si distance is 3.12 Å, Sr–Si 3.16 Å, Si–Si 3.16 Å, Sr–Sr 3.74 Å and Sr–Mg 3.93 Å.", "Formation energy: −3.099 eV per atom, from fcc Sr (space group Fm-3m), hcp Mg (space group P6_3/mmc), Si (space group Fd-3m) and O₂ molecules.", "Magnetism: no moments survive from a start with parallel spins.", "Band gap (vdW-DF-cx): 4.64 eV, indirect, from Z to Γ. The least direct gap is 4.91 eV, at Γ."]}, "run_times": {"this_calculation": ["VASP, vdW-DF-cx single point, 2 runs (24 atoms): 1.8 min (16 k-points, spin-polarised, light settings) and 2.0 min (72 k-points) on 32 vCPUs.", "The learned potential PET-OMat, finite-difference Hessian to precondition DFT's relaxation (24 atoms): 8 s on 4 vCPUs (AMD EPYC).", "VASP, vdW-DF-cx relaxation (24 atoms, 16 k-points, 3 steps): 3.4 min on 32 vCPUs (AMD EPYC).", "VASP, vdW-DF-cx single point with band energies (24 atoms, 24 k-points, bands at 51 k-points): 5.8 min on 32 vCPUs (Intel Xeon).", "Together these used 6.9 vCPU-hours."]}}